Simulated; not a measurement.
{"formula": "Cu2Te2Se", "space_group": "P-1", "property": "electric field gradients and quadrupole couplings", "method": {"name": "r²SCAN", "program": "dft", "known_error": "In our tests on 74 crystals, 83 quadrupole couplings of various elements lay typically 10% from the measured ones, and within 25% four times in five, though small ones can be far off."}, "notes": ["The gradients are for atoms at rest. Vzz is the tensor's principal value of largest size. A coupling is the size of eQVzz/h, for the isotope's tabulated quadrupole moment Q (Stone, IAEA, INDC(NDS)-0833, 2021). A site's number counts its element's sites in the structure's order.", "Spin–orbit coupling is left out, which can move the gradients at and beside Te. In our tests it moved some heavy elements' by next to nothing, and Bi's in Bi₂Se₃ by over half.", "The remaining notes are on the crystal's structure and ground state.", "r²SCAN puts Cu's and Ag's filled d levels too high, so such a compound's gap is typically 0.6 to 1.1 eV too narrow, and can close."], "caution": "Some of these results are doubtful; see the notes after them.", "values": {"sites": {"Cu1": {"Vzz_1e21_V_per_m2": 6.57, "asymmetry": 0.54, "Vzz_axis": "towards a neighbouring Cu", "isotope": "63Cu", "quadrupole_coupling_size_MHz": 35.0, "highest_NQR_line_MHz": 18.3}, "Cu2": {"Vzz_1e21_V_per_m2": -3.33, "asymmetry": 0.96, "Vzz_axis": "at 44° to its shortest bond (to Se)", "isotope": "63Cu", "quadrupole_coupling_size_MHz": 17.7, "highest_NQR_line_MHz": 10.1}, "Te1": {"Vzz_1e21_V_per_m2": -67.6, "asymmetry": 0.59}, "Te2": {"Vzz_1e21_V_per_m2": 51.0, "asymmetry": 0.62}, "Se": {"Vzz_1e21_V_per_m2": 28.1, "asymmetry": 0.37}}}, "structure": {"cell": {"a": 4.161, "b": 7.865, "c": 8.176, "alpha": 101.17, "beta": 103.09, "gamma": 104.14}, "sites": [["Cu", "2i", 0.0576, 0.1611, 0.4738], ["Cu", "2i", 0.204, 0.7476, 0.0986], ["Te", "2i", 0.0501, 0.6234, 0.7702], ["Te", "2i", 0.4337, 0.0826, 0.2775], ["Se", "2i", 0.2607, 0.3213, 0.7698]], "relaxed_in": "r²SCAN", "starting_structure": "a calculated one from the Alexandria database"}, "ground_state": {"method": "r²SCAN", "program": "dft", "energy_above_hull_meV_per_atom": 105, "magnetic_order": "none"}, "notes_on_the_results": {"notes": ["By Löwdin's projections, Cu1's d orbitals hold 9.78 electrons, and dxy + dx²−y² − (dxz + dyz)/2 − dz² is 0.00, with z along the axis of Vzz; Cu2's d orbitals hold 9.77 electrons, and dxy + dx²−y² − (dxz + dyz)/2 − dz² is −0.01, with z along the axis of Vzz. These counts move charge from anions to cations, so they compare only between sites with like neighbours, and to about 0.03 electron. A positive imbalance makes Vzz more positive, but uneven p orbitals, which aren't counted, often outweigh it.", "At Te1, Te2 and Se, a coarser mesh of k-points may change the gradient by up to a quarter, or by 0.04 × 10²¹ V/m² where it is small.", "Where the asymmetry is near 1, Vzz's sign and axis say little."]}, "run_times": {"this_property": ["r²SCAN single point with electric field gradients, 2 runs (10 atoms): 44 s (832 k-points) and 80 s (1,760 k-points) on 16 vCPUs (AMD EPYC).", "r²SCAN single point (10 atoms, 420 k-points): 35 s on 16 vCPUs (AMD EPYC).", "Together these used 42 vCPU-minutes."]}}